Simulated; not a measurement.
{"reaction": "[WO₂(C₂H₃O₂)(OH)₃]²⁻ + C₂H₄O₂ ⇌ [WO₂(C₂H₃O₂)₂(OH)₂]²⁻ + H₂O", "what": "Exchange of hydroxide, oxide or water for C₂H₄O₂, to give W(VI) with 2 × acetate, at a net charge of −2", "ligand": {"name": "acetate", "as_a_neutral_molecule": "C₂H₄O₂", "SMILES_without_its_movable_protons,_and_with_its_donors_numbered": "[O-:1]C(C)=[O:2]"}, "about": "An equilibrium in water at 25 °C and infinite dilution, of the sort that decides what wet etches, cleans and polishes dissolve and keep in solution. A complex here has one central atom, and is given in its lowest form found, with whatever number of bound waters that has. Ions and ligands are crossed to fill series, so many of these species would really precipitate, polymerise or react further, or form too slowly to be seen, and none of that is considered.", "series": ["Exchange of hydroxide, oxide or water for C₂H₄O₂, to give M(VI) with 2 × acetate, at a net charge of −2", "Exchange of hydroxide, oxide or water for L, with a charge of 0, to give W(VI) with 2 × L, at a net charge of −2", "Exchange of hydroxide, oxide or water for C₂H₄O₂, to give W(VI) with n × acetate, at a net charge of −2", "Exchange of hydroxide, oxide or water for C₂H₄O₂, to give W(VI) with 2 × acetate, at a net charge of q"], "method": {"solvent": "There are two models of the water, both inside a continuum. The fuller one gives each solute 12 explicit outer waters, beyond any that are bound to its centre. The other has no outer waters. The continuum has no hydrogen bonds, and hydrates small or highly charged ions too weakly, so without outer waters a reaction that neutralises charge is often too favourable by many powers of ten.", "structures": "The learned potential OrbMol-v2, with a cheap continuum and corrections from DFT, searched the number of bound waters, the donors, the protons' places, the shape and the conformation. The lowest forms were then relaxed in B3LYP-D4 by PySCF, in C-PCM water with SMD's radii, with def2-SVP on H to F, def2-TZVP on heavier atoms (less the main groups' f functions), and diffuse functions on N, chalcogens and halogens. They were ranked by their free energy in ωB97M-V, the main method, less 8 kJ/mol for each bound water, which is our estimate of its gain from outer waters. The lowest was given outer waters, as were any close second and any likely form with one or two more bound waters, which may last only among outer ones. The lowest of those was then taken, by that method and the potential's vibrations, or by DFT's own where those were in doubt. It's used in every method. The model with no outer waters uses the form from which that cluster was begun, which needn't be its own lowest. Except under its clusters, a species is described below as it is with no outer waters.", "outer_waters": "The learned potential searched about 250 arrangements of the outer waters on that form, and B3LYP-D4 relaxed the whole of the likeliest cluster in which the solute keeps its protons and ligands. Its vibrations are from one-sided differences of DFT's forces, less the potential's estimate of their anharmonic error. A solute X has the chemical potential of X(H₂O)₁₂, less that of (H₂O)₁₂ at a twelfth of the liquid's concentration. One minimum so stands for the liquid's many arrangements. Bound waters may come off as it relaxes, which leaves more than 12 outer ones, and those further ones are subtracted at water's own chemical potential. The solute's conformation isn't searched again among the waters, so it may keep an inner hydrogen bond that they would really open. A free ligand, or an ion with only water's ligands, usually has the mean of two or three independent searches. Any CCSD(T) value with outer waters is ωB97M-V's, plus what CCSD(T) changes in the reaction without them, in which each proton is for this counted as H₃O⁺ less H₂O. There is none if a species has another form among the waters.", "free_energies": "All methods share the terms for nuclear motion: a rigid rotor with B3LYP-D4's unscaled harmonic vibrations, from differences of its forces, with Grimme's free-rotor entropy for modes under about 100 cm⁻¹. Small imaginary wavenumbers, which waters' nearly free turns often give, count as real. The terms include the spin's multiplicity and the symmetry number, which for a complex and its clusters is that of its donors on the nearest ideal polyhedron, halved if it's chiral and its ligand isn't. A linear complex has the whole molecule's, if that is larger. Other forms, conformers and orbital degeneracy aren't counted. Solutes are at 1 mol/L, and water is the pure liquid.", "stand_ins": "So it searched again, with a closed-shell element standing in for the centre, for the forms and outer waters of [WO₂(C₂H₃O₂)(OH)₃]²⁻, and for the forms and outer waters of [WO₂(C₂H₃O₂)₂(OH)₂]²⁻. DFT relaxed both results with the real element, and the second was taken if it was clearly lower or a new form.", "energies": "Final energies are single points by PySCF, in the def2-TZVPD basis with density fitting, in SMD's continuum of water at 25 °C, with SMD18's radii for Br and I and at least 2 Å for each metal. Elements past Kr have def2's scalar-relativistic core potentials, and there is no other relativity, no spin–orbit coupling and no counterpoise correction. The second continuum is C-PCM, with 1.2 times the van der Waals radii (1.32 Å for H, and at least 2.4 Å for metals) and no surface tensions. The values in a vacuum are on the same structures. There most ions with two or more negative charges don't bind their last electrons, which only the basis holds in. CCSD(T) is a composite estimate of its basis limit in a vacuum, with ωB97M-V's solvation energy added: Hartree–Fock in quadruple zeta, MP2's correlation extrapolated from triple and quadruple zeta (both by PySCF), and Psi4's DLPNO-CCSD(T) less its local MP2 in triple zeta, with its normal cut-offs, but for a tight one on pairs and looser ones on triples. The bases are jun-cc-pV(n+d)Z for H, B to F and Al to Cl, cc-pwCVnZ for the d block, and aug-cc-pwCVnZ less its highest diffuse shell for the heavier p block, with core potentials from Cu on. The d block's outer cores and the heavier p block's d shells are correlated, and other cores are frozen. On 14 small reactions of ours, the local approximation was 0.014 eV (0.6% of their mean size) from canonical CCSD(T) on average, and at most 0.04 eV (3%), and bound every complex a little too weakly. The local approximation can err more for a metal's oxo ions than for other species. On seven such reactions it was within 0.04 eV of canonical CCSD(T) for four, and off by 1.0, 2.2 and 2.3 powers of ten for the rest, the last being for HMnO₄'s pKa with no outer waters, which it puts at −2.0 against the canonical −4.3 (about 50% off).", "water": "With outer waters, a water molecule's chemical potential is the step from (H₂O)₁₂ to (H₂O)₁₃, by the means of about 16 searches of each. Without them, it's that of one molecule in the continuum, at 55.34 mol/L.", "properties": "Charges, spins and Wiberg's bond orders are of ωB97M-V's orbitals in SMD, in intrinsic atomic orbitals that are built on the free atoms' Hartree–Fock orbitals. The frontier levels are that calculation's too, where the lowest empty one is often a diffuse state, and the dipole is about the centre of mass.", "tests": "Of 464 species that were searched again with twice the starts, 13 came out over 14 kJ/mol lower with outer waters, which is 2.5 powers of ten in a constant, and 13 as much higher. The largest fall was 25 kJ/mol. Of 925 searches of outer waters on ions that had several, 1 ended over 25 kJ/mol above their middle one, or the lower of two. Such a stray is left out, but wouldn't be noticed in a complex with a ligand, which nearly always has only one. In 189 reactions with no outer waters, ωB97M-V/def2-QZVPPD was 2.9 kJ/mol from the main method on average (4.2% of their free energies' mean size). In 189 reactions with no outer waters, ωB97M-V by Psi4 was 0.9 kJ/mol from the main method on average (1.3% of their free energies' mean size).", "runs": "The runs below include those on rival forms, whose warnings needn't apply to the forms that are used."}, "results": [{"model": "with 12 outer waters", "equation": "[WO₂(C₂H₃O₂)(OH)₃]²⁻ + C₂H₄O₂ ⇌ [WO₂(C₂H₃O₂)₂(OH)₂]²⁻ + H₂O", "known_error": "We found too few measured constants of this sort to check it. As a rough guide, this is the check of our binding constants. Against 553 binding constants that were measured, or follow from measured constants, ωB97M-V's values with 12 outer waters were 2.5 powers of ten off on average (50% of their mean size), with a mean error of +1.8.", "scatter": "Independent searches of one solute's outer waters scatter by about 6 kJ/mol, which here is a standard deviation of about 1.5 in the value.", "log₁₀ K of exchange": {"ωB97M-V": 5.8, "PBE0-D3(BJ)": 4.9, "r²SCAN-D4": 4.6, "CCSD(T)": 5.8}, "agreement": "The 4 methods agree in sign, and span 1.2, or 21% of ωB97M-V's value. They share the structures and the model of the water, whose errors aren't in that spread."}, {"model": "with no outer waters", "equation": "[WO₂(C₂H₃O₂)(OH)₃]²⁻ + C₂H₄O₂ ⇌ [WO₂(C₂H₃O₂)₂(OH)₂]²⁻ + H₂O", "known_error": "We found too few measured constants of this sort to check it. As a rough guide, this is the check of our binding constants. Against 553 binding constants that were measured, or follow from measured constants, ωB97M-V's values with no outer waters were 9.3 powers of ten off on average (185% of their mean size), with a mean error of +9.3.", "log₁₀ K of exchange": {"ωB97M-V": 3.7, "PBE0-D3(BJ)": 3.6, "r²SCAN-D4": 3.4, "LC-ωPBE-D3(BJ)": 3.9, "CCSD(T)": 3.6}, "agreement": "The 5 methods agree in sign, and span 0.5, or 14% of ωB97M-V's value. They share the structures and the model of the water, whose errors aren't in that spread.", "in_another_continuum": {"ωB97M-V in C-PCM": 4.5}}], "free_energy's_parts_kJ_per_mol": {"ωB97M-V energy in a vacuum": -116.5, "ωB97M-V SMD solvation": 77.5, "B3LYP-D4 nuclear motion, with spin and symmetry": 18.1, "total with no outer waters": -20.9, "ωB97M-V change to the model with outer waters": -12.5, "total with 12 outer waters": -33.4}, "species": [{"species": "[WO₂(C₂H₃O₂)(OH)₃]²⁻", "spin": "singlet", "coordination_number": 6, "shape": "distorted octahedral", "opposite_each_other": ["O and OH", "O and carboxyl O of C₂H₃O₂", "OH and OH"], "bonds_to_the_centre": [{"donor": "carboxyl O of C₂H₃O₂", "B3LYP-D4_lengths_Å": [2.335], "ωB97M-V_bond_orders": [0.23]}, {"donor": "O", "B3LYP-D4_lengths_Å": [1.751, 1.772], "ωB97M-V_bond_orders": [1.58, 1.49]}, {"donor": "OH", "B3LYP-D4_lengths_Å": [1.958, 2.013, 2.059], "ωB97M-V_bond_orders": [0.74, 0.63, 0.53]}], "ωB97M-V_charges_e": {"W": 2.05, "C₂H₃O₂": -0.73, "OH, on average": -0.56, "O, on average": -0.82}, "most_positive_proton": {"on": "O", "ωB97M-V_charge_e": 0.381, "B3LYP-D4_bond_length_Å": 0.968}, "ωB97M-V_levels_eV": {"highest filled": -9.807, "lowest empty": 1.018}, "ωB97M-V_dipole_D": 7.16, "ωB97M-V_SMD_solvation_energy_kJ_per_mol": -868.0, "CCSD_T1_diagnostic": 0.0211, "B3LYP-D4_zero_point_energy_kJ_per_mol": 251.1, "symmetry_number": 1, "searched": {"relaxations by the learned potential": 1056, "constitutions ranked by DFT": 67, "forms that DFT began to relax": 27}, "other_forms": [{"form": "[WO₃(C₂H₃O₂)(OH)]²⁻", "spin": "singlet", "shape": "trigonal bipyramidal", "donors": {"carboxyl O of C₂H₃O₂": 1, "O": 3, "OH": 1}, "free_energy_above_it_with_no_outer_waters_kJ_per_mol": {"ωB97M-V": -16.4, "PBE0-D3(BJ)": -24.1, "r²SCAN-D4": -16.6, "LC-ωPBE-D3(BJ)": -17.7}}], "forms_compared_with_outer_waters": {"about": "Each is from its own search, and as DFT left it. Their free energies are by ωB97M-V and the learned potential's vibrations, and are unsure by about 10 kJ/mol. ", "forms": [{"form": "[WO₂(C₂H₃O₂)(OH)₃]²⁻", "spin": "singlet", "shape": "octahedral", "donors": {"carboxyl O of C₂H₃O₂": 1, "OH": 3, "O": 2}, "free_energy_kJ_per_mol": 0}, {"form": "[WO₃(C₂H₃O₂)(OH)]²⁻", "spin": "singlet", "shape": "trigonal bipyramidal", "donors": {"carboxyl O of C₂H₃O₂": 1, "O": 3, "OH": 1}, "free_energy_kJ_per_mol": 6}]}, "its_clusters_with_outer_waters": [{"hydrogen_bonds_given_to_the_outer_waters": 1, "hydrogen_bonds_taken_from_them": 9, "ωB97M-V_charge_on_them_e": -0.58, "B3LYP-D4_bonds_to_the_centre_Å": {"carboxyl O of C₂H₃O₂": [2.323], "O": [1.749, 1.769], "OH": [1.986, 1.99, 2.051]}, "ωB97M-V_chemical_potential_less_that_with_no_outer_waters_kJ_per_mol": -17.6}]}, {"species": "C₂H₄O₂", "spin": "singlet", "the_ligands'_movable_protons_are_on": {"carboxyl O": 1}, "most_positive_proton": {"on": "O", "ωB97M-V_charge_e": 0.427, "B3LYP-D4_bond_length_Å": 0.976}, "ωB97M-V_most_negative_donor's_charge_e": -0.61, "ωB97M-V_levels_eV": {"highest filled": -10.77, "lowest empty": 0.988}, "ωB97M-V_dipole_D": 2.73, "ωB97M-V_SMD_solvation_energy_kJ_per_mol": -27.4, "CCSD_T1_diagnostic": 0.0145, "B3LYP-D4_zero_point_energy_kJ_per_mol": 159.4, "symmetry_number": 1, "searched": {"relaxations by the learned potential": 132, "constitutions ranked by DFT": 1, "forms that DFT began to relax": 3}, "its_clusters_with_outer_waters": [{"hydrogen_bonds_given_to_the_outer_waters": 1, "hydrogen_bonds_taken_from_them": 2, "ωB97M-V_charge_on_them_e": 0.03, "ωB97M-V_chemical_potential_less_that_with_no_outer_waters_kJ_per_mol": 9.3}, {"hydrogen_bonds_given_to_the_outer_waters": 1, "hydrogen_bonds_taken_from_them": 3, "ωB97M-V_charge_on_them_e": -0.03, "ωB97M-V_chemical_potential_less_that_with_no_outer_waters_kJ_per_mol": 13.1}, {"hydrogen_bonds_given_to_the_outer_waters": 1, "hydrogen_bonds_taken_from_them": 2, "ωB97M-V_charge_on_them_e": 0.03, "ωB97M-V_chemical_potential_less_that_with_no_outer_waters_kJ_per_mol": 9.5}]}, {"species": "[WO₂(C₂H₃O₂)₂(OH)₂]²⁻", "spin": "singlet", "coordination_number": 6, "shape": "distorted octahedral", "opposite_each_other": ["O and carboxyl O of C₂H₃O₂", "O and carboxyl O of C₂H₃O₂", "OH and OH"], "bonds_to_the_centre": [{"donor": "carboxyl O of C₂H₃O₂", "B3LYP-D4_lengths_Å": [2.233, 2.278], "ωB97M-V_bond_orders": [0.28, 0.26]}, {"donor": "O", "B3LYP-D4_lengths_Å": [1.75, 1.754], "ωB97M-V_bond_orders": [1.58, 1.57]}, {"donor": "OH", "B3LYP-D4_lengths_Å": [1.933, 1.971], "ωB97M-V_bond_orders": [0.79, 0.7]}], "ωB97M-V_charges_e": {"W": 2.04, "C₂H₃O₂, on average": -0.74, "O, on average": -0.78, "OH, on average": -0.49}, "most_positive_proton": {"on": "O", "ωB97M-V_charge_e": 0.393, "B3LYP-D4_bond_length_Å": 0.969}, "ωB97M-V_levels_eV": {"highest filled": -9.881, "lowest empty": 0.954}, "ωB97M-V_dipole_D": 1.72, "ωB97M-V_SMD_solvation_energy_kJ_per_mol": -787.2, "CCSD_T1_diagnostic": 0.0202, "B3LYP-D4_zero_point_energy_kJ_per_mol": 349.8, "symmetry_number": 2, "searched": {"relaxations by the learned potential": 440, "constitutions ranked by DFT": 40, "forms that DFT began to relax": 18}, "other_forms": [{"form": "[WO₃(C₂H₃O₂)₂]²⁻", "spin": "singlet", "shape": "octahedral", "donors": {"carboxyl O of C₂H₃O₂": 3, "O": 3}, "free_energy_above_it_with_no_outer_waters_kJ_per_mol": {"ωB97M-V": 0.9, "PBE0-D3(BJ)": 2.6, "r²SCAN-D4": 3.4, "LC-ωPBE-D3(BJ)": 2.1}}], "B3LYP-D4_harmonic_wavenumbers_cm⁻¹": "17 29 33 55 59 74 98 140 158 161 176 189 204 220 257 262 298 312 317 353 470 496 554 602 612 617 661 665 747 765 847 920 940 948 1018 1022 1045 1046 1100 1334 1343 1404 1406 1410 1422 1424 1450 1562 1590 3042 3052 3124 3137 3160 3161 3175 3792", "B3LYP-D4_atoms_Å": "W 0.000 0.000 0.000; O 2.155 -0.267 0.689; C 2.709 -0.372 1.838; C 4.173 -0.751 1.844; O 2.099 -0.197 2.923; H 4.614 -0.632 2.842; H 4.725 -0.146 1.110; H 4.261 -1.806 1.535; O 0.041 -2.075 0.825; C -0.607 -2.801 1.669; C -1.952 -2.306 2.159; O -0.154 -3.891 2.076; H -2.433 -3.051 2.805; H -2.602 -2.077 1.302; H -1.814 -1.368 2.716; O -1.712 -0.078 -0.355; O -0.204 0.511 1.853; O 0.481 1.522 -0.727; O 0.719 -1.083 -1.482; H 0.585 0.291 2.420; H 0.749 -2.031 -1.283", "its_clusters_with_outer_waters": [{"hydrogen_bonds_given_to_the_outer_waters": 0, "hydrogen_bonds_taken_from_them": 10, "ωB97M-V_charge_on_them_e": -0.56, "B3LYP-D4_bonds_to_the_centre_Å": {"carboxyl O of C₂H₃O₂": [2.24, 2.251], "O": [1.745, 1.758], "OH": [1.948, 1.962]}, "ωB97M-V_chemical_potential_less_that_with_no_outer_waters_kJ_per_mol": -28.4}], "the_first_cluster's_B3LYP-D4_atoms_Å": "W 0.000 0.000 0.000; O 2.064 0.039 0.868; C 2.642 0.785 1.746; C 4.143 0.673 1.838; O 2.014 1.545 2.516; H 4.570 1.539 2.358; H 4.585 0.564 0.838; H 4.382 -0.237 2.411; O -0.035 -1.714 1.458; C -0.136 -2.983 1.279; C -0.339 -3.825 2.511; O -0.046 -3.515 0.146; H -0.689 -4.831 2.249; H -1.045 -3.337 3.197; H 0.629 -3.908 3.031; O -1.678 -0.298 -0.375; O -0.399 0.977 1.654; O 0.440 1.350 -1.036; O 0.832 -1.359 -1.120; H 0.424 1.307 2.112; H 0.574 -2.277 -0.841; O 2.989 1.596 -2.190; H 2.124 1.614 -1.725; H 3.226 0.639 -2.179; O 0.839 -0.991 3.991; H 0.485 -1.207 3.097; H 1.139 -0.072 3.905; O 2.036 1.855 -4.748; H 2.457 1.772 -3.853; H 2.380 1.103 -5.255; O -3.444 -1.410 1.559; H -3.026 -0.993 2.344; H -2.887 -1.091 0.820; O 3.306 -1.150 -2.200; H 3.928 -1.501 -1.545; H 2.413 -1.281 -1.788; O -2.083 0.001 3.583; H -1.482 0.380 2.895; H -1.485 -0.542 4.120; O -2.366 2.902 1.375; H -1.657 2.225 1.470; H -2.982 2.706 2.095; O 3.240 -2.513 0.883; H 4.171 -2.373 0.653; H 2.822 -1.632 0.766; O -0.280 -6.208 -0.318; H -0.186 -5.249 -0.103; H 0.346 -6.652 0.273; O -1.128 -1.343 -3.999; H -1.750 -1.377 -4.740; H -0.905 -0.384 -3.905; O 3.120 -2.613 3.702; H 2.345 -2.033 3.870; H 3.197 -2.620 2.723; O -0.486 1.317 -3.679; H 0.362 1.499 -4.146; H -0.241 1.369 -2.730"}], "run_times": ["a search by a learned potential (OrbMol-v2, with a cheap continuum), with single points by B3LYP-D4 in C-PCM water in PySCF, 3 runs (3 to 19 atoms): 18 to 349 s each on 8 vCPUs (AMD EPYC).", "relaxation of the likeliest forms by B3LYP-D4 in C-PCM water, in PySCF, 8 runs (13 to 24 atoms): 38 to 712 s each on 8 vCPUs (AMD EPYC, Intel Xeon).", "a search by a learned potential (OrbMol-v2, with a cheap continuum), with single points and forces by B3LYP-D4 in C-PCM water in PySCF, 2 runs (19 atoms): 304 to 623 s each on 8 vCPUs (AMD EPYC).", "a search by a learned potential (OrbMol-v2, with a cheap continuum and a closed-shell stand-in for the centre), with single points by B3LYP-D4 in C-PCM water in PySCF (19 atoms): 203 s on 8 vCPUs (Intel Xeon).", "a search by a learned potential (OrbMol-v2, with a cheap continuum and a closed-shell stand-in for the centre), with single points and forces by B3LYP-D4 in C-PCM water in PySCF, 2 runs (19 atoms): 442 to 744 s each on 8 vCPUs (AMD EPYC).", "relaxation of the likeliest forms by B3LYP-D4 in C-PCM water, in PySCF, 2 runs (3 to 8 atoms): 17 to 38 s each on 4 vCPUs (AMD EPYC).", "vibrations by B3LYP-D4 in C-PCM water, in PySCF, 2 runs (3 to 8 atoms): 5 to 56 s each on 4 vCPUs (AMD EPYC).", "def2-TZVPD single points in PySCF, in four functionals in SMD water, and in ωB97M-V also in C-PCM and a vacuum, 12 runs (3 to 21 atoms): 11 to 1,144 s each on 4 vCPUs (AMD EPYC).", "vibrations by B3LYP-D4 in C-PCM water, in PySCF, 4 runs (13 to 21 atoms): 180 to 819 s each on 16 vCPUs (AMD EPYC, Intel Xeon).", "a search for forms with more bound waters by a learned potential (OrbMol-v2, with a cheap continuum), with single points by B3LYP-D4 in C-PCM water in PySCF, 2 runs (19 to 24 atoms): 63 to 78 s each on 8 vCPUs (AMD EPYC).", "a search of outer waters by a learned potential (OrbMol-v2, with a cheap continuum), 6 runs (44 to 57 atoms): 580 to 1,462 s each on 32 vCPUs (AMD EPYC, Intel Xeon).", "relaxation with outer waters by B3LYP-D4 in C-PCM water, in PySCF, 9 runs (44 to 57 atoms): 288 to 2,362 s each on 16 vCPUs (AMD EPYC).", "a search of outer waters by a learned potential (OrbMol-v2, with a cheap continuum), with a closed-shell stand-in for the centre, 3 runs (49 to 57 atoms): 814 to 1,150 s each on 32 vCPUs (AMD EPYC, Intel Xeon).", "def2-TZVPD single points in PySCF, in three functionals in SMD water (49 atoms): 1,154 s on 16 vCPUs (AMD EPYC).", "def2-TZVPD single points in PySCF, in three functionals in SMD water, 2 runs (52 to 57 atoms): 712 to 1,346 s each on 32 vCPUs (AMD EPYC).", "vibrations with outer waters by B3LYP-D4 in C-PCM water, in PySCF, 8 runs (44 to 57 atoms): 1,165 to 2,636 s each on 32 vCPUs (AMD EPYC, Intel Xeon).", "def2-TZVPD single points in PySCF, in three functionals in SMD water, 3 runs (44 atoms): 1,020 to 1,484 s each on 8 vCPUs (AMD EPYC, Intel Xeon).", "a search by a learned potential (OrbMol-v2, with a cheap continuum), with single points and forces by B3LYP-D4 in C-PCM water in PySCF (24 atoms): 570 s on 16 vCPUs (Intel Xeon).", "a search by a learned potential (OrbMol-v2, with a cheap continuum and a closed-shell stand-in for the centre), with single points and forces by B3LYP-D4 in C-PCM water in PySCF (24 atoms): 627 s on 16 vCPUs (AMD EPYC)."]}